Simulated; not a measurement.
{"material": "amorphous Mg₀.₈Ba₀.₂O₁ on monolayer WS₂", "family": "amorphous insulators on monolayer channels", "design": {"channel": "WS2", "host": "Mg", "guest": "Ba", "share": 0.2, "nitrogen": 0}, "what": "one periodic stack of amorphous Mg₀.₈Ba₀.₂O₁ and monolayer WS₂, with two interfaces", "formula": "Ba13Mg52W12H8O69S24", "method": "A stack is periodic, with one perfect trigonal prismatic sheet of 12 formula units between the two faces of a film of the insulator. The film was melted and quenched alone by the learned potential PET-MAD, with every mass set to 25 u, and four hydrogens on each face, which extra anions balance (two H₂O in an oxide). Restraints kept it within 21 Å, the anions apart, and each hydrogen on an anion near its face. That potential, with D3's dispersion, laid the sheet on the film and set the stack's height. Then r²SCAN+rVV10 relaxed its atoms for up to about eight steps at Γ, and r²SCAN at one other k-point lined up the sheet and the film's middle by the potentials at their atoms. The insulator's edges are medians over 6 cells of the glass alone, which PET-MAD quenched and r²SCAN relaxed. They are from PBE0 with 1/ε∞ of exact exchange, in one snapshot of PET-MAD's zero-point and 300 K vibrations. The sheet is cut from the 2H crystal, as r²SCAN+rVV10 relaxes that. Its edges are the free sheet's in HSE06, each moved as spin–orbit coupling moves r²SCAN's. The code is our DFT code, but for the crystal, the spin–orbit shifts and the glass's ε∞, which are VASP's.", "check_against_measurements": {"summary": "This method failed its check, against 20 barriers for holes by photoemission on MoS₂ and WS₂ of one or more layers. A change of insulator was 1.31 eV off (root mean square), where 0.5 was allowed and predicting no change gives 1.28. The values were 1.0 eV off, and the worst, one each of TiO₂ and ZnO, 2.5 eV. Three changes of channel on silica were 0.95 eV off, against 0.57. Six conduction edges by internal photoemission were from 0.4 eV too low to 1.4 eV too high. These figures are from before hydrogen was tethered to the anions in the melt. The channel's gap, which the barrier for electrons subtracts, is unchecked, as are the density, the permittivity and the bonds.", "properties": {}}, "caveats": ["The barriers rest on the dipoles of the film's faces, which the potential and the assumed amount of hydrogen set, and the standard errors leave that out. The potential feels no long-range field, and nothing keeps a film unpolarised. So a stack's barriers are for the film's middle, between faces whose own can differ by 2 eV. An insulator that is grown on a sheet may meet it quite differently, and its screening of the sheet's gap isn't included.", "A stack has a gap if r²SCAN gives it over 0.3 eV at its one k-point. The others are averaged in, and the mean is unsound if they are the majority.", "By our own rule, a cell is partly crystallised if its cations' strongest Bragg peak is over half a perfect crystal's. Glassy ones have 0.15 to 0.4 of it, and some lie between.", "The hybrid's gaps of these glasses can miss those of real films by about 2 eV either way. Silica's is 9.9 eV against a measured 8.9 (Afanas'ev and Stesmans, 2000).", "The quick quench leaves defects in some films, such as molecules of water, or silicon with under four anions."], "this_stack": {"electron_barrier_ev": 3.664, "hole_barrier_ev": -0.361, "r2scan_gap_at_one_k_point_ev": 0.159}, "mean_of_all_stacks": {"electron_barrier_ev": 3.209, "hole_barrier_ev": 0.093, "percent_with_a_gap": 75.0}, "partly_crystallised": false, "strongest_bragg_peak_of_the_cations": 0.195, "closest_pair_across_without_hydrogen": {"atoms": "S–O", "angstrom": 2.82}, "hydrogens_on_no_anion": 0, "oxygens_with_two_or_more_hydrogens": 0, "quench_ps": 15.6, "structure_from_learned_potential": {"lattice_angstrom": [[10.97, 0.0, 0.0], [-5.485, 9.5, 0.0], [0.0, 0.0, 26.202]], "sites_fractional": [["W", 0.1515, 0.6333, 0.0614], ["S", 0.8205, 0.3005, 0.0001], ["S", 0.8197, 0.3008, 0.119], ["W", 0.3186, 0.966, 0.0615], ["S", 0.9872, 0.636, 0.0011], ["S", 0.9832, 0.6318, 0.1205], ["W", 0.1527, 0.1343, 0.0615], ["S", 0.8201, 0.801, 0.0019], ["S", 0.8194, 0.8014, 0.1206], ["W", 0.3179, 0.467, 0.062], ["S", 0.9871, 0.1337, 0.0017], ["S", 0.9856, 0.1342, 0.1209], ["W", 0.4851, 0.8001, 0.0619], ["S", 0.1534, 0.4684, 0.0015], ["S", 0.1512, 0.4673, 0.1214], ["W", 0.4833, 0.2985, 0.0602], ["S", 0.1522, 0.9666, 0.0021], ["S", 0.152, 0.967, 0.1208], ["W", 0.6521, 0.6354, 0.0609], ["S", 0.3176, 0.3009, 0.0014], ["S", 0.32, 0.3006, 0.1212], ["W", 0.8199, 0.9679, 0.0613], ["S", 0.4835, 0.6332, 0.0028], ["S", 0.4864, 0.6343, 0.1216], ["W", 0.6526, 0.1334, 0.0603], ["S", 0.3188, 0.7996, 0.0019], ["S", 0.3182, 0.8001, 0.1213], ["W", 0.8207, 0.4677, 0.0596], ["S", 0.4837, 0.1312, 0.0015], ["S", 0.4868, 0.1345, 0.1201], ["W", 0.9856, 0.7999, 0.0614], ["S", 0.6511, 0.4679, 0.0016], ["S", 0.6516, 0.4651, 0.1176], ["W", 0.9874, 0.3011, 0.0608], ["S", 0.6518, 0.9644, 0.0019], ["S", 0.6532, 0.9689, 0.1208], ["O", 0.0113, 0.1449, 0.3863], ["O", 0.9425, 0.6458, 0.3149], ["Mg", 0.7164, 0.2337, 0.665], ["O", 0.1093, 0.0473, 0.6749], ["Mg", 0.0777, 0.9031, 0.6227], ["Mg", 0.3831, 0.6727, 0.5132], ["O", 0.8167, 0.271, 0.8358], ["Mg", 0.229, 0.4719, 0.8215], ["O", 0.2162, 0.6763, 0.5431], ["O", 0.6347, 0.7183, 0.9029], ["Ba", 0.6218, 0.9945, 0.4711], ["O", 0.0894, 0.2502, 0.2796], ["O", 0.2177, 0.1592, 0.4664], ["Mg", 0.1156, 0.0528, 0.4074], ["O", 0.3994, 0.0198, 0.8061], ["Mg", 0.1907, 0.231, 0.6353], ["O", 0.7255, 0.5914, 0.2205], ["O", 0.7749, 0.201, 0.7338], ["O", 0.606, 0.9011, 0.8087], ["O", 0.2289, 0.6592, 0.8084], ["Mg", 0.3235, 0.8683, 0.412], ["O", 0.69, 0.1259, 0.5513], ["O", 0.9211, 0.5267, 0.4853], ["Mg", 0.8931, 0.4856, 0.3589], ["O", 0.769, 0.5329, 0.4003], ["Mg", 0.6152, 0.4018, 0.341], ["Mg", 0.8711, 0.0045, 0.3382], ["Mg", 0.8948, 0.723, 0.2569], ["O", 0.6124, 0.5722, 0.3222], ["Mg", 0.1503, 0.2205, 0.7342], ["Mg", 0.2706, 0.5983, 0.7409], ["Mg", 0.8852, 0.667, 0.4575], ["Mg", 0.97, 0.4044, 0.8781], ["Ba", 0.5052, 0.5393, 0.4159], ["O", 0.2092, 0.0223, 0.3497], ["Mg", 0.0673, 0.0398, 0.5204], ["O", 0.9288, 0.74, 0.6628], ["O", 0.9949, 0.0862, 0.7864], ["Mg", 0.4417, 0.4093, 0.7487], ["Mg", 0.9599, 0.2708, 0.4244], ["Ba", 0.6811, 0.3318, 0.2286], ["Ba", 0.7196, 0.5383, 0.8774], ["O", 0.5565, 0.8135, 0.5476], ["Mg", 0.7534, 0.819, 0.5456], ["O", 0.5948, 0.0254, 0.6558], ["Mg", 0.6463, 0.9787, 0.7246], ["O", 0.808, 0.9209, 0.6104], ["O", 0.9576, 0.5707, 0.8763], ["O", 0.3468, 0.3378, 0.6806], ["Mg", 0.7263, 0.3798, 0.454], ["O", 0.3165, 0.4952, 0.3512], ["Mg", 0.1125, 0.5595, 0.4856], ["O", 0.4491, 0.7886, 0.7263], ["O", 0.976, 0.8378, 0.413], ["Mg", 0.4039, 0.8411, 0.7945], ["Mg", 0.4066, 0.1848, 0.4578], ["Mg", 0.1185, 0.6525, 0.2792], ["O", 0.094, 0.7938, 0.2337], ["Ba", 0.4129, 0.4771, 0.263], ["Ba", 0.3709, 0.089, 0.6986], ["Ba", 0.3537, 0.7586, 0.6322], ["Ba", 0.6231, 0.0717, 0.8798], ["O", 0.8735, 0.9949, 0.4987], ["O", 0.1622, 0.2089, 0.564], ["Mg", 0.74, 0.5744, 0.754], ["O", 0.1458, 0.6084, 0.689], ["O", 0.7673, 0.0912, 0.3111], ["Mg", 0.2063, 0.0031, 0.8059], ["Ba", 0.1589, 0.0773, 0.256], ["O", 0.4875, 0.006, 0.368], ["Mg", 0.6822, 0.1647, 0.3601], ["O", 0.7682, 0.2362, 0.4268], ["O", 0.4542, 0.2564, 0.2821], ["Mg", 0.2336, 0.3263, 0.5024], ["O", 0.7314, 0.6901, 0.4876], ["Mg", 0.6612, 0.9723, 0.5956], ["O", 0.3052, 0.6748, 0.2516], ["O", 0.8551, 0.0123, 0.8871], ["Ba", 0.8834, 0.5665, 0.5866], ["Mg", 0.1452, 0.3158, 0.3477], ["Mg", 0.0279, 0.6868, 0.7118], ["O", 0.1105, 0.3811, 0.7571], ["O", 0.5279, 0.2638, 0.8886], ["O", 0.402, 0.5062, 0.5084], ["O", 0.172, 0.0589, 0.8736], ["Mg", 0.7629, 0.3434, 0.7765], ["O", 0.205, 0.7413, 0.3519], ["Mg", 0.5394, 0.4514, 0.6507], ["O", 0.5827, 0.2999, 0.6536], ["O", 0.2719, 0.9349, 0.6094], ["O", 0.0387, 0.8591, 0.5467], ["Mg", 0.0162, 0.3977, 0.6903], ["O", 0.0256, 0.4107, 0.3626], ["Mg", 0.0506, 0.1405, 0.8599], ["Mg", 0.4074, 0.1285, 0.343], ["O", 0.9187, 0.8764, 0.3015], ["O", 0.0986, 0.3354, 0.8688], ["O", 0.3537, 0.9825, 0.4775], ["Mg", 0.9281, 0.2861, 0.2943], ["O", 0.7714, 0.8923, 0.7137], ["Mg", 0.0483, 0.6587, 0.8128], ["O", 0.8873, 0.3783, 0.6351], ["O", 0.0739, 0.832, 0.7709], ["Ba", 0.5293, 0.8358, 0.3166], ["O", 0.8973, 0.5398, 0.7593], ["O", 0.5664, 0.3477, 0.4995], ["Mg", 0.7934, 0.7102, 0.3522], ["O", 0.4967, 0.2755, 0.3943], ["O", 0.404, 0.5444, 0.7823], ["O", 0.3074, 0.6889, 0.4424], ["Mg", 0.7228, 0.845, 0.8458], ["Mg", 0.2151, 0.5808, 0.38], ["O", 0.6115, 0.5881, 0.7067], ["O", 0.7608, 0.7299, 0.7989], ["O", 0.6512, 0.5948, 0.5971], ["O", 0.0332, 0.2376, 0.666], ["O", 0.6043, 0.3835, 0.7835], ["Mg", 0.8248, 0.8665, 0.4435], ["O", 0.0941, 0.3756, 0.4775], ["O", 0.9796, 0.4513, 0.2465], ["Mg", 0.4544, 0.2207, 0.8191], ["Mg", 0.2189, 0.8596, 0.5362], ["Ba", 0.9484, 0.2602, 0.5637], ["O", 0.2998, 0.2053, 0.7768], ["O", 0.7443, 0.3337, 0.3188], ["Mg", 0.5798, 0.5241, 0.5286], ["Mg", 0.7462, 0.7429, 0.6565], ["Mg", 0.9247, 0.2228, 0.7841], ["Mg", 0.9208, 0.8894, 0.7595], ["Mg", 0.0756, 0.8233, 0.3493], ["O", 0.7178, 0.8398, 0.3823], ["Mg", 0.918, 0.0346, 0.6681], ["Ba", 0.4934, 0.163, 0.5717], ["Mg", 0.5807, 0.7177, 0.7556], ["H", 0.7229, 0.623, 0.1866], ["H", 0.1243, 0.7969, 0.1992], ["H", 0.0352, 0.442, 0.22], ["H", 0.31, 0.6952, 0.2156], ["H", 0.5355, 0.6746, 0.9087], ["H", 0.1633, 0.0092, 0.9046], ["H", 0.4558, 0.2308, 0.9142], ["H", 0.8505, 0.9794, 0.9213]]}, "structure_after_r2scan": {"lattice_angstrom": [[10.97, 0.0, 0.0], [-5.485, 9.5, 0.0], [0.0, 0.0, 26.202]], "sites_fractional": [["W", 0.1382, 0.6063, 0.0603], ["S", 0.8077, 0.2746, 0.9995], ["S", 0.8064, 0.273, 0.1189], ["W", 0.3062, 0.9396, 0.0601], ["S", 0.9733, 0.6079, 0.0], ["S", 0.9714, 0.6056, 0.1206], ["W", 0.1401, 0.1074, 0.0601], ["S", 0.8077, 0.7735, 0.9998], ["S", 0.8057, 0.775, 0.1197], ["W", 0.3059, 0.4402, 0.0603], ["S", 0.9758, 0.1091, 0.0004], ["S", 0.9729, 0.107, 0.1199], ["W", 0.4724, 0.773, 0.0599], ["S", 0.1402, 0.4414, 0.0], ["S", 0.1393, 0.4401, 0.1203], ["W", 0.4716, 0.2724, 0.0588], ["S", 0.1388, 0.9391, 0.0006], ["S", 0.1397, 0.9406, 0.1199], ["W", 0.6397, 0.6081, 0.0597], ["S", 0.3048, 0.2738, 0.9996], ["S", 0.3072, 0.2735, 0.12], ["W", 0.807, 0.9408, 0.0594], ["S", 0.4715, 0.606, 0.0004], ["S", 0.4733, 0.6072, 0.1202], ["W", 0.6392, 0.1062, 0.0593], ["S", 0.3052, 0.7725, 0.0], ["S", 0.3058, 0.7731, 0.12], ["W", 0.8069, 0.4415, 0.0597], ["S", 0.4712, 0.1045, 0.9996], ["S", 0.4736, 0.1074, 0.1195], ["W", 0.972, 0.7724, 0.0607], ["S", 0.6396, 0.4411, 0.9999], ["S", 0.6368, 0.4388, 0.1182], ["W", 0.9743, 0.2744, 0.0599], ["S", 0.6387, 0.9387, 0.9996], ["S", 0.6401, 0.9405, 0.1194], ["O", 0.0101, 0.1414, 0.3843], ["O", 0.9501, 0.6419, 0.3157], ["Mg", 0.7189, 0.2465, 0.6655], ["O", 0.1129, 0.0613, 0.6761], ["Mg", 0.082, 0.9161, 0.6237], ["Mg", 0.3855, 0.6792, 0.5142], ["O", 0.8261, 0.2852, 0.8359], ["Mg", 0.2355, 0.4838, 0.8229], ["O", 0.2168, 0.6837, 0.5445], ["O", 0.6356, 0.733, 0.9064], ["Ba", 0.6248, 0.0023, 0.4708], ["O", 0.1152, 0.2638, 0.2794], ["O", 0.2143, 0.1617, 0.4665], ["Mg", 0.1159, 0.051, 0.4073], ["O", 0.4069, 0.0343, 0.8089], ["Mg", 0.1935, 0.2441, 0.6355], ["O", 0.7689, 0.5906, 0.2078], ["O", 0.7707, 0.2096, 0.7346], ["O", 0.6083, 0.9104, 0.8122], ["O", 0.2334, 0.6708, 0.8112], ["Mg", 0.3285, 0.8739, 0.4127], ["O", 0.6971, 0.1393, 0.5498], ["O", 0.9224, 0.5318, 0.4864], ["Mg", 0.8899, 0.4779, 0.3593], ["O", 0.7655, 0.5311, 0.3996], ["Mg", 0.6158, 0.4065, 0.3427], ["Mg", 0.8691, 0.9976, 0.3364], ["Mg", 0.9089, 0.7182, 0.2559], ["O", 0.6193, 0.5717, 0.3137], ["Mg", 0.1563, 0.2338, 0.7355], ["Mg", 0.2757, 0.6128, 0.7425], ["Mg", 0.882, 0.6672, 0.4561], ["Mg", 0.9807, 0.4206, 0.8763], ["Ba", 0.5102, 0.5413, 0.4171], ["O", 0.2103, 0.018, 0.3501], ["Mg", 0.0632, 0.0455, 0.521], ["O", 0.9334, 0.7541, 0.6652], ["O", 0.9997, 0.0992, 0.7879], ["Mg", 0.4473, 0.4243, 0.7494], ["Mg", 0.9617, 0.2701, 0.4239], ["Ba", 0.6784, 0.3215, 0.2316], ["Ba", 0.7219, 0.5512, 0.8765], ["O", 0.5588, 0.8229, 0.5477], ["Mg", 0.7527, 0.8238, 0.5456], ["O", 0.5985, 0.0378, 0.6541], ["Mg", 0.6471, 0.9904, 0.7227], ["O", 0.812, 0.9311, 0.61], ["O", 0.963, 0.5851, 0.8796], ["O", 0.349, 0.3534, 0.6815], ["Mg", 0.7333, 0.3834, 0.4563], ["O", 0.3221, 0.5012, 0.3525], ["Mg", 0.1151, 0.5676, 0.4863], ["O", 0.4536, 0.8036, 0.7282], ["O", 0.9746, 0.8363, 0.4118], ["Mg", 0.4083, 0.8537, 0.7967], ["Mg", 0.4043, 0.1902, 0.4567], ["Mg", 0.1238, 0.6446, 0.2812], ["O", 0.1085, 0.7899, 0.2343], ["Ba", 0.3931, 0.4632, 0.2646], ["Ba", 0.3724, 0.0973, 0.6987], ["Ba", 0.3591, 0.7709, 0.6324], ["Ba", 0.6275, 0.0863, 0.8782], ["O", 0.871, 0.9987, 0.497], ["O", 0.1585, 0.2155, 0.5643], ["Mg", 0.7477, 0.5904, 0.7544], ["O", 0.1523, 0.6234, 0.6906], ["O", 0.7771, 0.0951, 0.3075], ["Mg", 0.2127, 0.0182, 0.8078], ["Ba", 0.1636, 0.0695, 0.257], ["O", 0.4933, 0.0112, 0.3683], ["Mg", 0.6893, 0.1626, 0.3576], ["O", 0.7726, 0.2437, 0.4242], ["O", 0.4442, 0.2406, 0.2768], ["Mg", 0.234, 0.3316, 0.5022], ["O", 0.7321, 0.6939, 0.4874], ["Mg", 0.6672, 0.9848, 0.5945], ["O", 0.3067, 0.6645, 0.2502], ["O", 0.8608, 0.0272, 0.8885], ["Ba", 0.8916, 0.585, 0.5869], ["Mg", 0.1541, 0.3159, 0.3502], ["Mg", 0.0346, 0.7016, 0.7133], ["O", 0.1125, 0.3923, 0.7589], ["O", 0.5271, 0.2767, 0.8907], ["O", 0.404, 0.5116, 0.5085], ["O", 0.1715, 0.0673, 0.8759], ["Mg", 0.7695, 0.3582, 0.7769], ["O", 0.2171, 0.7438, 0.3512], ["Mg", 0.5439, 0.4631, 0.6513], ["O", 0.5824, 0.3087, 0.6543], ["O", 0.2757, 0.9461, 0.6106], ["O", 0.0412, 0.8682, 0.5483], ["Mg", 0.0248, 0.4146, 0.6904], ["O", 0.0295, 0.4095, 0.361], ["Mg", 0.0566, 0.1562, 0.8608], ["Mg", 0.4089, 0.1294, 0.342], ["O", 0.9196, 0.8715, 0.2982], ["O", 0.1129, 0.3535, 0.8742], ["O", 0.3578, 0.9897, 0.4777], ["Mg", 0.9454, 0.2844, 0.2926], ["O", 0.7747, 0.9057, 0.7146], ["Mg", 0.0553, 0.6754, 0.8149], ["O", 0.891, 0.3939, 0.6369], ["O", 0.0808, 0.847, 0.7728], ["Ba", 0.5187, 0.8257, 0.3189], ["O", 0.9046, 0.5553, 0.7618], ["O", 0.5678, 0.3533, 0.4976], ["Mg", 0.7937, 0.7088, 0.3489], ["O", 0.4752, 0.282, 0.391], ["O", 0.4095, 0.5584, 0.7837], ["O", 0.309, 0.6946, 0.4439], ["Mg", 0.7299, 0.8595, 0.8478], ["Mg", 0.216, 0.5807, 0.3826], ["O", 0.6168, 0.6005, 0.7077], ["O", 0.7663, 0.7435, 0.8007], ["O", 0.6567, 0.6056, 0.5971], ["O", 0.0338, 0.2501, 0.666], ["O", 0.6126, 0.4008, 0.7856], ["Mg", 0.8246, 0.8686, 0.4422], ["O", 0.097, 0.3832, 0.4755], ["O", 0.9839, 0.4453, 0.2458], ["Mg", 0.4625, 0.2361, 0.8194], ["Mg", 0.2218, 0.8694, 0.5367], ["Ba", 0.9537, 0.2785, 0.564], ["O", 0.3058, 0.22, 0.7787], ["O", 0.7355, 0.3316, 0.3198], ["Mg", 0.5815, 0.529, 0.529], ["Mg", 0.7501, 0.7553, 0.6569], ["Mg", 0.9232, 0.2289, 0.7815], ["Mg", 0.9264, 0.9036, 0.7602], ["Mg", 0.081, 0.8182, 0.3507], ["O", 0.7169, 0.836, 0.38], ["Mg", 0.921, 0.0462, 0.6677], ["Ba", 0.4984, 0.1724, 0.5715], ["Mg", 0.5859, 0.7324, 0.7569], ["H", 0.6941, 0.6127, 0.2087], ["H", 0.1462, 0.7949, 0.2009], ["H", 0.0447, 0.4397, 0.2204], ["H", 0.3133, 0.6975, 0.2157], ["H", 0.5354, 0.6857, 0.9007], ["H", 0.1476, 0.0018, 0.9035], ["H", 0.4439, 0.2379, 0.9117], ["H", 0.8542, 0.9923, 0.9226]]}, "definitions": "The barrier for holes is the channel's valence edge less the insulator's, and that for electrons is the insulator's conduction edge less the channel's. By our own rule, the glass's valence edge passes over one filled level for every 20 anions, which in oxides usually puts it 0.2 to 0.7 eV under the highest, and with nitrogen can put it further. Its conduction edge passes over up to as many empty levels that are spread over fewer than ten atoms.", "run_times": ["r²SCAN and HSE06 on the channel in our DFT code, 2 runs (3 to 12 atoms): 22 to 28 s each on 16 vCPUs (AMD EPYC, Intel Xeon).", "melt, quench and vibrations of the glass with PET-MAD, 6 runs (120 atoms): 1,067 to 2,972 s each on 4 vCPUs (AMD EPYC, Intel Xeon).", "r²SCAN relaxation of the glass in our DFT code, 6 runs (120 atoms): 136 to 436 s each on 16 vCPUs (AMD EPYC, Intel Xeon).", "levels of the glass in our DFT code, once with HSE06 and twice with dielectric-dependent PBE0, 6 runs (120 atoms): 425 to 1,077 s each on 16 vCPUs (AMD EPYC, Intel Xeon).", "melt and quench of the film with PET-MAD, 16 runs (142 atoms): 2,231 to 6,253 s each on 4 vCPUs (AMD EPYC).", "relaxation of the sheet on the film with PET-MAD and D3, 16 runs (178 atoms): 315 to 728 s each on 4 vCPUs (AMD EPYC).", "r²SCAN+rVV10 relaxation of the stack in our DFT code, 16 runs (178 atoms): 97 to 326 s each on 16 vCPUs (AMD EPYC, Intel Xeon)."]}